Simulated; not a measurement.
{"subject": "Si with Be on 0.781% of the Si sites (3.9×10²⁰ cm⁻³)", "series": ["Dopants on 0.781% of the Si sites of Si (3.9×10²⁰ cm⁻³)", "Be in Si"], "host": {"name": "Si", "space_group": "Fd-3m", "conventional_vectors_ang": {"a": [5.444, 0.0, 0.0], "b": [0.0, 5.444, 0.0], "c": [0.0, 0.0, 5.444]}, "about": "Its lattice was relaxed beforehand in our DFT code, with r²SCAN.", "conduction_edge_at": "0.83 of the way from Γ to X", "valence_edge_at": "Γ"}, "cell": {"about": "One neutral dopant in a periodic cell with the undoped lattice, so the dopants form an ordered array, all of them substitutional, with no pairs, clusters or compensating defects. It doesn't show whether so much can be dissolved, or how much of it would be active in a real sample. In particular, one neutral dopant can't form a negative DX centre by taking another's electron.", "formula": "Si127Be", "nearest_dopants_apart_ang": 15.4, "vectors_ang": [[0.0, 10.889, 10.889], [10.889, 0.0, 10.889], [10.889, 10.889, 0.0]]}, "structure": {"method": "r²SCAN in VASP 6.6.1 (our patched build), on a k-mesh of 3×3×3, through Γ, with our own optimiser. PBEsol first relaxed 6 starts with no symmetry in a cell of 64 atoms: the dopant on its site, with its neighbours moved out or in, with a bond broken in either of two ways, and shaken. r²SCAN then relaxed the lowest few there, each with the symmetry that it nearly had, and the best once more with no symmetry and a bond stretched. The lowest, and up to three others that might be lower at this concentration, were then relaxed in this cell. A form with less symmetry is taken only if it's lower by about 0.03 eV. In r²SCAN, a dopant whose valence differs from the replaced atom's began with a moment, and unless one is given lost it, or was lower without it. A hybrid's own relaxation, which wasn't run, might trap a carrier that this leaves free.", "site": "Si site, beside 4 Si", "point_group": "-43m", "keeps_the_site's_symmetry": true, "dopant's_move_ang": 0.0, "bonds_ang": ["Si 2.235", "Si 2.235", "Si 2.235", "Si 2.235"], "the_replaced_atom's_bonds_ang": ["Si 2.357", "Si 2.357", "Si 2.357", "Si 2.357"], "atoms_near_the_dopant_ang": ["Be 0.000 0.000 0.000", "Si -1.290 1.290 1.290", "Si 1.290 -1.290 1.290", "Si -1.290 -1.290 -1.290", "Si 1.290 1.290 -1.290", "Si 2.698 2.698 -0.022", "Si -2.698 -2.698 -0.022", "Si 2.698 -0.022 2.698", "Si 0.022 -2.698 2.698", "Si -2.698 -0.022 -2.698", "Si 0.022 2.698 -2.698", "Si -0.022 2.698 2.698", "Si -2.698 0.022 2.698", "Si -2.698 2.698 0.022", "Si -0.022 -2.698 -2.698", "Si 2.698 0.022 -2.698", "Si 2.698 -2.698 0.022"]}, "lattice_strain": {"method": "r²SCAN in VASP 6.6.1 (our patched build): the doped cell's stress, less the undoped cell's and corrected for the plane waves' cutoff and the forces left on its atoms, over the host's stiffness. This is the strain that would free the cell, to first order, averaged over the dopant's orientations. It includes the free carriers' own effect. The bands below are at the undoped lattice, and the gap's further change is the undoped host's under this strain, in r²SCAN.", "known_error": "Against measured lattices, for 17 dopants in Si, Ge, diamond, GaAs, GaSb and two oxides, the median error in the strain over the dopants' density was 0.25 Å³, or 9%, with every sign right, which passed our check. In those oxides, Nb's in SrTiO₃ was 1% too large, and Sn's in In₂O₃ 37% too small. It has no layered host.", "mean_linear_strain_percent": -0.089, "linear_strain_over_the_dopants'_density_ang3": -2.3, "gap's_further_change_eV": -0.005}, "bands": {"method": "Each method is a self-consistent run in VASP 6.6.1 (our patched build) on the structure above, with a Gaussian smearing of 0.08 eV and no spin–orbit coupling. Our own script unfolds its orbitals by projecting them on the host's Bloch states. A doped cell's band edge is where most of the weight of the host's edge state has gone, so the dopant's own states may lie in the gap beyond it. Where the dopant splits degenerate states, an edge or valley is the mean of those that fold onto one k-point of the cell. Changes are from the same cell with no dopant, and an edge's own shift is against the mean potential at the cores of the host's atoms beyond the dopant's neighbours. A share on an atom is that of the weight within all the atoms' spheres. Carriers count as free where over half of their orbital (or 35%, if that gives a whole number of them) lies on the host's few states nearest the edge, or nearly all on its nearest dozen, and the edge itself holds some. Two filled orbitals that share one such state evenly count as one. The plane waves reach 330 eV, with the PAW files Be_GW and Si_GW. The undoped host's Fermi surface for that many carriers comes from fine k-meshes of its primitive cell, in the same method, at 0 K, and gives the rigid bands' values. The unfolded band's shift and slope at 4 pairs of k-points then give the values with the dopant, and those with the same carriers in a uniform background in its place. Those points lie away from the array's Bragg planes, on HSE06's surface for the nearest of 0.5, 1, 2 or 3 carriers in the cell. An ordered array also slows an orbital just by mixing in the host's states that it folds nearby, as a random alloy wouldn't. So the slope is divided by that which the same mixture of up to 14 of the nearest would have in the rigid bands. The Fermi level and the edges keep the array's repulsion between those states, except among nearly level ones, whose mean is taken. The optical mass is ne²/ε₀ωp², with ωp unscreened, so a measured plasma edge lies lower by about √ε∞. It has no enhancement by phonons. None of these functionals has the carriers' dynamical screening, which narrows a real doped crystal's gap, and only the hybrid has part of their exchange.", "known_error": "The masses missed our check against measured plasma energies: for 10 pairs of host and dopant, HSE06's median error was 32%, and the meta-GGAs' 19 to 34%. In HSE06, Mo in In₂O₃ got no mass, and counts as a miss. P in Ge was within 1%, Sn in In₂O₃ about 10% too light, C in GaAs 45% too heavy, and Nb in SrTiO₃ 65% too light. Two labs' masses for Al in ZnO themselves differ by a factor of 1.8. The rise of the absorption edge, or of the Fermi level over the valence edge, missed our check: for 10 donors in oxides and GaN, HSE06's was always above the measured one, by a median of 0.24 eV, or 82%, and the meta-GGAs' by 0.23 to 0.29 eV. It had the right order in 39 of the 41 pairs of one lab's samples that differ by over 0.05 eV. The gap's narrowing by carriers missed our check: for Si in β-Ga₂O₃ and Zn in GaAs, HSE06 gave only about 12% of that inferred from measurements, and the meta-GGAs about 5%. In our tests on F in ZnO and Al in Si, a cutoff of 620 eV with finer grids moved the meta-GGAs' change of gap, Fermi level and mass by at most 1%. For Al in 54 atoms of Si, a finer k-mesh moved HSE06's by 3%, 1% and under 1%. The array's shape matters. For 147 dopants in two shapes of cell, scaled to one concentration, r²SCAN's change of gap differed by a median of 0.012 eV (28% of it), and for one in ten by over 0.04 eV, or more than its own size. Between two shapes of cell, for 120 donors and acceptors in r²SCAN, the dopant's effect on the Fermi level differed by a median of 0.006 eV (2% of its depth), and for one in ten by over 0.04 eV (9%). Its effect on the mass differed by under 4% of the mass for nine in ten.", "HSE06, a screened hybrid": {"k_mesh": "2×2×2, through Γ", "spin": "It was run without spin.", "outcome": "Each dopant gives 2 free holes to the host's valence band, or 7.7×10²⁰ cm⁻³.", "undoped_gap_eV": 1.143, "gap_change_eV": -0.131, "conduction_edge": {"shift_eV": 0.048, "weight_kept_percent": 99, "on_the_dopant_percent": 0.2}, "valence_edge": {"shift_eV": 0.179, "weight_kept_percent": 85, "on_the_dopant_percent": 4.8, "split_between": [{"shift_eV": -0.39, "weight_percent": 14}, {"shift_eV": 0.179, "weight_percent": 85}]}, "free_holes": {"with_the_dopant": {"fermi_level_below_the_valence_edge_eV": 0.216, "fermi_level_below_the_conduction_edge_eV": 1.229, "optical_mass_in_electron_masses": 0.387, "unscreened_plasma_energy_eV": 1.66}, "undoped_in_a_uniform_background": {"gap_change_eV": -0.009, "fermi_level_below_the_valence_edge_eV": 0.259, "optical_mass_in_electron_masses": 0.361, "unscreened_plasma_energy_eV": 1.72}, "undoped_with_rigid_bands": {"fermi_level_below_the_valence_edge_eV": 0.254, "optical_mass_in_electron_masses": 0.364, "unscreened_plasma_energy_eV": 1.71, "states_at_the_fermi_level_per_eV_cm3": 4.7e+21}}, "band_at_the_fermi_surface": {"slope_over_the_undoped_band's": 0.94, "at_each_pair_of_k_points": [0.8, 0.94, 0.97, 0.98], "with_only_the_seven_nearest_put_down_to_the_array": 0.92, "with_the_array's_own_slowing": 0.7, "weight_kept_percent": 60, "on_the_dopant_percent": 7.0, "mostly_in_its_shell": "p", "on_the_replaced_atom_when_undoped_percent": 0.8}, "notes": ["The mass with the dopant is rough, and may change much with the cell, since the band keeps only 60% of its weight at the sampled k-points."]}, "r²SCAN, a meta-GGA": {"k_mesh": "5×5×5, through Γ", "spin": "It was run without spin.", "outcome": "Each dopant gives 2 free holes to the host's valence band, or 7.7×10²⁰ cm⁻³.", "undoped_gap_eV": 0.779, "gap_change_eV": -0.095, "conduction_edge": {"shift_eV": 0.049, "weight_kept_percent": 99, "on_the_dopant_percent": 0.2}, "valence_edge": {"shift_eV": 0.144, "weight_kept_percent": 87, "on_the_dopant_percent": 4.5, "split_between": [{"shift_eV": -0.401, "weight_percent": 13}, {"shift_eV": 0.144, "weight_percent": 87}]}, "free_holes": {"with_the_dopant": {"fermi_level_below_the_valence_edge_eV": 0.217, "fermi_level_below_the_conduction_edge_eV": 0.902, "optical_mass_in_electron_masses": 0.386, "unscreened_plasma_energy_eV": 1.66}, "undoped_in_a_uniform_background": {"gap_change_eV": 0.016, "fermi_level_below_the_valence_edge_eV": 0.256, "optical_mass_in_electron_masses": 0.361, "unscreened_plasma_energy_eV": 1.72}, "undoped_with_rigid_bands": {"fermi_level_below_the_valence_edge_eV": 0.257, "optical_mass_in_electron_masses": 0.359, "unscreened_plasma_energy_eV": 1.72, "states_at_the_fermi_level_per_eV_cm3": 4.7e+21}, "rigid_bands'_change_with_spin_orbit_coupling": {"fermi_level's_depth_eV": 0.015, "optical_mass_percent": 2}}, "band_at_the_fermi_surface": {"slope_over_the_undoped_band's": 0.93, "at_each_pair_of_k_points": [0.82, 0.94, 0.95, 0.96], "with_only_the_seven_nearest_put_down_to_the_array": 0.91, "with_the_array's_own_slowing": 0.71, "weight_kept_percent": 62, "on_the_dopant_percent": 6.7, "mostly_in_its_shell": "p", "on_the_replaced_atom_when_undoped_percent": 0.8}, "notes": ["The mass with the dopant is rough, and may change much with the cell, since the band keeps only 62% of its weight at the sampled k-points."]}, "TASK, a meta-GGA made for band gaps": {"k_mesh": "5×5×5, through Γ", "spin": "It was run without spin.", "outcome": "Each dopant gives 2 free holes to the host's valence band, or 7.7×10²⁰ cm⁻³.", "undoped_gap_eV": 1.024, "gap_change_eV": -0.107, "conduction_edge": {"shift_eV": 0.053, "weight_kept_percent": 99, "on_the_dopant_percent": 0.2}, "valence_edge": {"shift_eV": 0.16, "weight_kept_percent": 87, "on_the_dopant_percent": 4.2, "split_between": [{"shift_eV": -0.458, "weight_percent": 13}, {"shift_eV": 0.16, "weight_percent": 87}]}, "free_holes": {"with_the_dopant": {"fermi_level_below_the_valence_edge_eV": 0.243, "fermi_level_below_the_conduction_edge_eV": 1.161, "optical_mass_in_electron_masses": 0.358, "unscreened_plasma_energy_eV": 1.73}, "undoped_in_a_uniform_background": {"gap_change_eV": 0.017, "fermi_level_below_the_valence_edge_eV": 0.29, "optical_mass_in_electron_masses": 0.328, "unscreened_plasma_energy_eV": 1.8}, "undoped_with_rigid_bands": {"fermi_level_below_the_valence_edge_eV": 0.29, "optical_mass_in_electron_masses": 0.327, "unscreened_plasma_energy_eV": 1.81, "states_at_the_fermi_level_per_eV_cm3": 4.2e+21}}, "band_at_the_fermi_surface": {"slope_over_the_undoped_band's": 0.91, "at_each_pair_of_k_points": [0.81, 0.93, 0.93, 0.93], "with_only_the_seven_nearest_put_down_to_the_array": 0.9, "with_the_array's_own_slowing": 0.69, "weight_kept_percent": 61, "on_the_dopant_percent": 6.5, "mostly_in_its_shell": "p", "on_the_replaced_atom_when_undoped_percent": 0.8}, "notes": ["The mass with the dopant is rough, and may change much with the cell, since the band keeps only 61% of its weight at the sampled k-points."]}, "LAK, a meta-GGA made for gaps and bonding": {"k_mesh": "5×5×5, through Γ", "spin": "It was run without spin.", "outcome": "Each dopant gives 2 free holes to the host's valence band, or 7.7×10²⁰ cm⁻³.", "undoped_gap_eV": 1.136, "gap_change_eV": -0.106, "conduction_edge": {"shift_eV": 0.05, "weight_kept_percent": 99, "on_the_dopant_percent": 0.2}, "valence_edge": {"shift_eV": 0.156, "weight_kept_percent": 84, "on_the_dopant_percent": 5.2, "split_between": [{"shift_eV": -0.375, "weight_percent": 15}, {"shift_eV": 0.156, "weight_percent": 84}]}, "free_holes": {"with_the_dopant": {"fermi_level_below_the_valence_edge_eV": 0.206, "fermi_level_below_the_conduction_edge_eV": 1.236, "optical_mass_in_electron_masses": 0.415, "unscreened_plasma_energy_eV": 1.6}, "undoped_in_a_uniform_background": {"gap_change_eV": 0.016, "fermi_level_below_the_valence_edge_eV": 0.254, "optical_mass_in_electron_masses": 0.376, "unscreened_plasma_energy_eV": 1.69}, "undoped_with_rigid_bands": {"fermi_level_below_the_valence_edge_eV": 0.254, "optical_mass_in_electron_masses": 0.375, "unscreened_plasma_energy_eV": 1.69, "states_at_the_fermi_level_per_eV_cm3": 4.8e+21}}, "band_at_the_fermi_surface": {"slope_over_the_undoped_band's": 0.9, "at_each_pair_of_k_points": [0.76, 0.91, 0.93, 0.94], "with_only_the_seven_nearest_put_down_to_the_array": 0.88, "with_the_array's_own_slowing": 0.66, "weight_kept_percent": 57, "on_the_dopant_percent": 7.8, "mostly_in_its_shell": "p", "on_the_replaced_atom_when_undoped_percent": 0.8}, "notes": ["The mass with the dopant is rough, and may change much with the cell, since the band keeps only 57% of its weight at the sampled k-points."]}, "agreement": "The methods agree on the number of free carriers. At the undoped lattice the gap narrows in HSE06, r²SCAN, TASK and LAK. Against the rigid bands', the optical mass changes by no more than 8% in HSE06 and r²SCAN, and rises in TASK and LAK. That difference may be due to the correction for the array, rather than to the functionals."}, "run_times": ["PBEsol relaxation of a doped cell in VASP, 6 runs (64 atoms): 189 to 292 s each on 8 vCPUs (AMD EPYC).", "r²SCAN relaxation of a doped cell in VASP (64 atoms): 352 s on 16 vCPUs (Intel Xeon).", "r²SCAN relaxation of a doped cell in VASP, 2 runs (64 to 128 atoms): 666 to 693 s each on 32 vCPUs (AMD EPYC).", "r²SCAN bands of the doped cell in VASP (128 atoms): 1,906 s on 32 vCPUs (AMD EPYC).", "r²SCAN stress of the doped cell in VASP (128 atoms): 1,307 s on 32 vCPUs (AMD EPYC).", "r²SCAN stress of the undoped cell in VASP (128 atoms): 2,045 s on 32 vCPUs (AMD EPYC).", "r²SCAN bands of the undoped cell in VASP (128 atoms): 1,798 s on 32 vCPUs (Intel Xeon).", "r²SCAN bands of the undoped cell with carriers in a uniform background in VASP (128 atoms): 1,647 s on 32 vCPUs (Intel Xeon).", "TASK bands of the doped cell in VASP (128 atoms): 1,138 s on 32 vCPUs (AMD EPYC).", "TASK bands of the undoped cell in VASP (128 atoms): 1,532 s on 32 vCPUs (Intel Xeon).", "TASK bands of the undoped cell with carriers in a uniform background in VASP (128 atoms): 2,154 s on 32 vCPUs (AMD EPYC).", "LAK bands of the doped cell in VASP (128 atoms): 1,668 s on 32 vCPUs (AMD EPYC).", "LAK bands of the undoped cell in VASP (128 atoms): 1,880 s on 32 vCPUs (AMD EPYC).", "LAK bands of the undoped cell with carriers in a uniform background in VASP (128 atoms): 1,542 s on 32 vCPUs (AMD EPYC).", "HSE06 bands of the doped cell in VASP (128 atoms): 12,704 s on 32 vCPUs (Intel Xeon).", "HSE06 bands of the undoped cell in VASP (128 atoms): 9,685 s on 32 vCPUs (AMD EPYC).", "HSE06 bands of the undoped cell with carriers in a uniform background in VASP (128 atoms): 13,361 s on 32 vCPUs (Intel Xeon)."]}